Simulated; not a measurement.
{"material": "amorphous Si₈₄Ge₁₆ oxide", "family": "silicate glasses and oxynitrides", "design": {"base": "Si", "second": "Ge", "second_percent": 16, "third": null, "third_percent": 0, "fourth": null, "fourth_percent": 0, "nitrogen": 0}, "nominal_atomic_percent": {"Ge": 5.33, "O": 66.67, "Si": 28.0}, "method": "One cell of this glass, which learned potentials quenched from the melt and DFT then relaxed. One cell's values scatter about the glass's. Springs kept the hot anions from pairing. So fast a quench leaves more disorder than a real glass has, and the composition may really crystallise or unmix. VASP then calculated the cells in r²SCAN+rVV10 at one k-point, without spin. A cell counts as relaxed if no force is over 0.15 eV/Å. A learned potential proposes how the ions follow a strain or a field, and directions in which it slides are pinned. That can leave one cell's modulus a fifth too high. The moduli are Voigt's averages, an upper bound. Neighbours are counted within 1.32 times the cation's usual distance to its three nearest anions, and their means are over the cations. The mean bond length averages each kind of bond's median. The formation energy is from the elements' crystals and molecules, whose runs had their own cutoff and k-meshes, with no correction. The electrons' responses are plain r²SCAN's. The spectrum is of independent electrons on a finer mesh, with the empty bands raised by HSE06's shift. Tauc's line is fitted where α is 30,000 to 100,000 per cm, and no gap is given where it ends well below the cells' lowest transitions. The index is at 633 nm, from ε∞ in a finite field, with that spectrum's dispersion.", "check_against_measurements": {"summary": "Against measurements on dense films and bulk glasses of oxides and oxynitrides, this method's mean error, and its root-mean-square error in a change, were: density 1% low and 5% (45 cases); Young's modulus 18% low and 21% (29 cases); index 1% high and 3% (34 cases); dielectric constant κ 3% low and 37% (76 cases); Tauc gap 13% low and 23% (31 cases, and 1 with no value). Over amorphous materials of all sorts, they were 1% high and 2% for 50 bond lengths, and 1% high and 13% for 53 coordination numbers. No formation energy or thermal conductivity was compared.", "properties": {"density": {"bar": "met", "least_change_taken_as_resolved": "12%"}, "Young's modulus": {"bar": "missed, with an error in a change of 21% (23% among films), against a bar of 11% and 64% for predicting no change", "least_change_taken_as_resolved": "26%"}, "refractive index": {"bar": "missed, with an error in a change of 4.1% among films, against a bar of 3.5% and 19% for predicting no change", "least_change_taken_as_resolved": "7%"}, "dielectric constant κ": {"bar": "missed, with an error in a change of 37% (45% among films), against a bar of 15% and 90% for predicting no change", "least_change_taken_as_resolved": "57%"}, "Tauc gap": {"bar": "missed, with an error in a change of 23%, against a bar of 9% and 39% for predicting no change", "least_change_taken_as_resolved": "26%"}, "mean bond length": {"bar": "missed, with an error in a change of 2.7% among films, against a bar of 2% and 22% for predicting no change", "least_change_taken_as_resolved": "4%"}, "mean coordination number": {"bar": "missed, with an error in a change of 13% (15% among films), against a bar of 10% and 69% for predicting no change", "least_change_taken_as_resolved": "17%"}}}, "atoms_in_the_cell": {"Ge": 6, "O": 68, "Si": 28}, "density_g_per_cm3": 2.552, "youngs_modulus_gpa": 63.828, "mean_coordination": 4.0, "mean_bond_length_angstrom": 1.64, "formation_energy_ev_per_atom": -2.749, "bulk_modulus_gpa": 37.574, "shear_modulus_gpa": 26.226, "failures": [], "structure_from_the_learned_potential": {"cubic_cell_side_angstrom": 11.525, "positions_angstrom": {"Ge": [[4.997, 11.484, 5.344], [4.273, 3.823, 11.253], [9.798, 2.247, 6.737], [6.515, 7.533, 5.324], [1.012, 4.053, 3.192], [0.78, 6.538, 11.446]], "O": [[3.837, 5.439, 7.366], [1.068, 7.913, 7.815], [3.933, 2.301, 0.51], [0.46, 2.578, 9.409], [9.079, 4.869, 5.215], [10.251, 8.583, 6.894], [5.923, 4.301, 0.085], [1.6, 4.676, 8.413], [6.146, 6.408, 1.923], [6.661, 5.853, 4.944], [1.854, 7.237, 10.268], [1.528, 6.508, 1.49], [10.622, 1.019, 7.638], [5.523, 7.502, 6.746], [6.85, 10.37, 8.572], [4.792, 11.319, 0.77], [0.106, 8.808, 2.602], [10.435, 4.612, 8.89], [7.847, 2.269, 1.238], [7.414, 7.842, 8.905], [10.993, 3.434, 6.257], [0.101, 4.212, 1.669], [0.525, 4.941, 10.807], [7.924, 5.16, 9.021], [2.346, 1.37, 4.981], [0.804, 9.923, 0.286], [8.689, 2.972, 7.867], [8.869, 3.056, 10.452], [9.85, 9.971, 1.119], [9.595, 3.153, 2.884], [2.152, 9.715, 9.528], [8.716, 0.423, 11.127], [6.101, 1.201, 4.712], [8.136, 4.845, 1.364], [5.503, 6.177, 9.101], [7.214, 3.741, 3.534], [0.512, 2.314, 3.12], [2.486, 0.277, 11.192], [3.772, 6.853, 2.674], [10.459, 1.932, 0.729], [2.645, 4.549, 2.99], [5.06, 8.842, 1.554], [0.334, 0.012, 9.717], [6.916, 0.983, 7.145], [8.49, 9.5, 10.494], [6.84, 3.461, 5.998], [1.669, 0.958, 7.612], [10.986, 7.656, 0.253], [4.097, 0.575, 6.714], [3.446, 5.139, 0.513], [1.201, 10.705, 4.001], [3.841, 3.747, 9.55], [3.86, 10.892, 4.184], [7.23, 10.375, 1.135], [8.579, 10.547, 6.556], [7.204, 6.55, 11.114], [2.739, 0.692, 2.297], [8.107, 8.226, 5.394], [5.693, 8.181, 3.944], [6.037, 10.263, 6.034], [0.702, 8.303, 5.187], [3.129, 3.009, 7.027], [0.196, 5.031, 4.352], [10.196, 9.801, 4.587], [5.861, 9.367, 10.677], [3.604, 7.879, 8.409], [11.081, 6.172, 6.469], [8.735, 1.741, 5.439]], "Si": [[2.777, 1.499, 6.57], [8.946, 1.927, 0.076], [8.152, 3.495, 2.262], [10.902, 2.789, 2.007], [7.038, 6.396, 9.52], [7.124, 1.878, 5.8], [5.716, 9.998, 0.653], [1.45, 10.73, 10.573], [0.056, 7.715, 6.583], [3.13, 4.198, 8.128], [6.798, 5.52, 0.752], [7.135, 9.244, 9.666], [9.263, 9.287, 5.827], [4.625, 6.762, 7.865], [8.975, 3.949, 9.101], [8.593, 10.464, 0.251], [0.403, 1.167, 8.595], [2.14, 8.186, 8.999], [7.505, 4.513, 4.947], [0.192, 9.42, 4.096], [2.471, 0.185, 3.829], [2.894, 5.757, 1.902], [10.675, 4.887, 5.575], [0.395, 4.205, 9.378], [3.492, 0.765, 0.838], [7.109, 10.9, 7.104], [11.197, 9.068, 1.066], [5.202, 7.575, 2.53]]}}, "structure_relaxed_by_dft": {"cubic_cell_side_angstrom": 11.455, "positions_angstrom": {"Ge": [[4.971, 11.382, 5.29], [4.281, 3.841, 11.171], [9.74, 2.203, 6.643], [6.479, 7.565, 5.295], [1.031, 3.951, 3.183], [0.793, 6.474, 11.418]], "O": [[3.807, 5.438, 7.293], [1.052, 7.825, 7.837], [3.944, 2.319, 0.492], [0.402, 2.553, 9.323], [9.016, 4.853, 5.171], [10.203, 8.553, 6.897], [5.934, 4.314, 0.066], [1.582, 4.641, 8.329], [6.153, 6.43, 1.89], [6.61, 5.878, 4.915], [1.898, 7.199, 10.283], [1.513, 6.422, 1.549], [10.567, 0.957, 7.515], [5.473, 7.513, 6.703], [6.808, 10.347, 8.546], [4.736, 11.251, 0.7], [0.097, 8.72, 2.62], [10.353, 4.616, 8.823], [7.768, 2.264, 1.227], [7.38, 7.797, 8.776], [10.935, 3.404, 6.195], [0.155, 4.081, 1.633], [0.539, 4.894, 10.739], [7.834, 5.092, 8.909], [2.364, 1.366, 4.956], [0.785, 9.872, 0.327], [8.655, 2.906, 7.805], [8.825, 3.025, 10.385], [9.764, 9.898, 1.148], [9.537, 3.119, 2.873], [2.124, 9.678, 9.501], [8.59, 0.389, 11.051], [6.031, 1.204, 4.654], [8.14, 4.845, 1.357], [5.457, 6.165, 9.057], [7.141, 3.754, 3.496], [0.495, 2.214, 3.155], [2.413, 0.343, 11.119], [3.778, 6.76, 2.742], [10.367, 1.831, 0.746], [2.673, 4.435, 2.987], [4.918, 8.781, 1.517], [0.263, 11.45, 9.665], [6.838, 1.007, 7.089], [8.437, 9.391, 10.44], [6.773, 3.473, 5.962], [1.679, 0.933, 7.594], [10.912, 7.586, 0.275], [4.081, 0.51, 6.685], [3.459, 5.143, 0.526], [1.193, 10.66, 3.956], [3.826, 3.754, 9.479], [3.835, 10.793, 4.128], [7.141, 10.254, 1.14], [8.554, 10.529, 6.559], [7.239, 6.538, 11.009], [2.738, 0.735, 2.273], [8.087, 8.211, 5.372], [5.693, 8.21, 3.891], [6.039, 10.181, 5.984], [0.731, 8.283, 5.201], [3.149, 2.979, 6.98], [0.197, 4.988, 4.281], [10.156, 9.788, 4.588], [5.806, 9.257, 10.589], [3.589, 7.875, 8.379], [11.02, 6.139, 6.412], [8.653, 1.734, 5.35]], "Si": [[2.784, 1.467, 6.548], [8.863, 1.888, 0.073], [8.103, 3.487, 2.247], [10.839, 2.692, 2.014], [7.01, 6.36, 9.423], [7.051, 1.892, 5.739], [5.63, 9.91, 0.623], [1.4, 10.686, 10.534], [0.069, 7.672, 6.58], [3.12, 4.186, 8.055], [6.813, 5.532, 0.734], [7.09, 9.172, 9.587], [9.23, 9.27, 5.826], [4.588, 6.754, 7.815], [8.912, 3.907, 9.024], [8.509, 10.365, 0.265], [0.374, 1.132, 8.527], [2.134, 8.144, 8.998], [7.434, 4.527, 4.909], [0.206, 9.373, 4.093], [2.464, 0.198, 3.789], [2.896, 5.686, 1.942], [10.614, 4.859, 5.516], [0.379, 4.181, 9.302], [3.465, 0.797, 0.807], [7.071, 10.861, 7.075], [11.112, 8.996, 1.091], [5.163, 7.547, 2.518]]}}, "run_times": ["melt and quench on the learned potential PET-MAD-S 1.6 (with VASP's single points, to correct its pressure), 6 runs (99 to 102 atoms): 7,041 to 9,775 s each on 4 vCPUs (AMD EPYC).", "r²SCAN+rVV10 relaxation in VASP, 6 runs (99 to 102 atoms): 420 to 980 s each on 16 vCPUs (AMD EPYC).", "r²SCAN response to a field in VASP, 4 runs (99 to 102 atoms): 1,135 to 1,893 s each on 16 vCPUs (AMD EPYC, Intel Xeon).", "r²SCAN+rVV10 force constants in VASP, 4 runs (99 to 102 atoms): 643 to 1,640 s each on 16 vCPUs (AMD EPYC, Intel Xeon).", "r²SCAN+rVV10 elastic constants in VASP, 6 runs (99 to 102 atoms): 1,588 to 2,518 s each on 16 vCPUs (AMD EPYC).", "HSE06 levels in VASP, 4 runs (99 to 102 atoms): 159 to 382 s each on 16 vCPUs (AMD EPYC).", "r²SCAN optical spectrum in VASP, 4 runs (99 to 102 atoms): 483 to 1,256 s each on 16 vCPUs (AMD EPYC, Intel Xeon).", "r²SCAN response to a field in VASP (again, by damped steps, as the Born charges had missed their sum rule), 2 runs (99 atoms): 1,747 to 2,409 s each on 16 vCPUs (AMD EPYC, Intel Xeon)."]}